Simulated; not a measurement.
{"material": "amorphous SiO₂/largely crystalline HfO₂ with an oxide layer of 75% Te and 25% Zr", "family": "dipole layers between amorphous silica and largely crystalline hafnia", "design": {"dopant": "Te", "codopant": "Zr", "share": 25}, "added_cations_1e14_per_cm2": {"Te": 5.44, "Zr": 1.81}, "method": "Learned potentials made this structure. NEP89 quenched the two films, and PET-MAD relaxed them, and then, with every mass set to 25 u, melted the middle of the stack at 5000 K, held it at 3200 K for 4.5 ps, cooled it to 1400 K in 9 ps and then to 100 K, and relaxed it. r²SCAN at 500 eV (PAW, Γ point, dipole correction) then relaxed it for up to 12 steps, towards 0.12 eV/Å. Atoms tagged 0 stayed where the potentials put them, and those tagged 2 moved as one body. The undoped stacks' and crystalline oxides' values were calculated beforehand in the DFT code, with the same PAW files. A threshold shift is the vacuum step of a blank, which is the same stack with a layer of HfO₂, less this stack's.", "check_against_measurements": "This method missed its check: for six elements, differences between mean shifts were 0.32 V off, where 0.25 was allowed and predicting no change gives 0.44. That supports a large change's direction, and not its size. The other quantities are unchecked. No measured shift was compared for Te. No measured shift was compared for Zr.", "limits": "There is no silicon channel, gate metal or fixed charge, and the layer was put at the interface by hand. The potentials have no explicit long-range electrostatics. PET-MAD's energies favour large dipoles more than r²SCAN's do, so it probably exaggerates differences between layers. The slab's free faces can set its gap. The melt's height is fixed by an assumed volume for each oxide, which the added thickness mostly repeats.", "note": "This is one small glass. Its step scatters from glass to glass by 0.6 to 1.2 V, depending on the layer, so only the mean of many is a prediction. A state's shares are as the DFT code divides it among the atoms, and another division would give other shares.", "zero_of_the_shifts": "The blank only adds HfO₂ to HfO₂, which should shift nothing, yet its vacuum step lies 0.26 ± 0.05 V from that of the stack with no layer, for an unknown cause. So the zero of these shifts is unsure by about that much, and those from the blank were mostly more negative than the measured ones.", "threshold_shift_of_all_cells_V": {"mean": -0.697, "standard_error": 0.067, "cells": 126, "mean_from_the_stack_with_no_layer": -0.439}, "r2SCAN": {"vacuum_step_hafnia_less_silica_eV": -2.053, "slab_gap_eV": 2.977, "highest_filled_state_shares": {"O": 0.76, "Si": 0.01, "Hf": 0.02, "Te": 0.2, "Zr": 0.0}, "lowest_empty_state_shares": {"O": 0.45, "Si": 0.01, "Hf": 0.08, "Te": 0.46, "Zr": 0.0}, "threshold_shift_V": 0.664, "largest_force_left_eV_per_angstrom": 0.113, "dopants": {"Te": {"effective_coordination_number": 3.31, "oxygen_bond_angstrom": 1.925, "share_of_its_oxygens_on_Si": 0.26, "share_of_its_oxygens_on_Hf": 0.42}, "Zr": {"effective_coordination_number": 6.15, "oxygen_bond_angstrom": 2.13, "share_of_its_oxygens_on_Si": 0.15, "share_of_its_oxygens_on_Hf": 0.62}}, "Si_O_Si_bridges": 44, "oxygens_on_one_Si": 8, "O_O_bonds": 0}, "structure_from_the_learned_potentials": {"cell_angstrom": [10.5, 10.5, 30.0], "elements": "O O O Si O O Si Si O O O O O O Si O O Si Si O O O Si O O Si Si Si Si O O O Si Si O O O O O O O O O Si O Si O O O O O O Si Si Si O Si O Si O Si O O Si O Si Si O O O O O O O Hf O O O Hf O O O Hf O O O O Hf Hf Hf O Hf Hf Hf O Hf Hf O Hf O Hf Hf O O O Hf Hf O O O O O Hf O O O Hf O O O Hf Hf O Hf O Hf Hf O O O O O O O O O Hf O O O O O O O O O O O Te Te O Te Zr O O Te O Te O O O O O O O Te Zr O", "tags": "001010111011001110000110000011110101011110001100110011000111111100001100212122211211121222112121112111212212211112122212222121111112221122221212111111111111111111111111", "positions_angstrom": [[1.993, 1.491, 8.961], [4.124, 2.274, 7.564], [1.416, 7.932, 12.606], [9.264, 4.665, 6.039], [8.37, 9.284, 10.356], [5.684, 2.677, 5.532], [4.477, 9.78, 9.606], [1.802, 5.126, 13.889], [6.661, 1.543, 14.261], [8.797, 4.752, 7.594], [1.546, 3.166, 18.873], [1.2, 5.679, 9.666], [2.145, 7.383, 8.024], [10.11, 0.345, 8.716], [5.363, 4.205, 10.106], [9.291, 8.308, 12.454], [3.876, 3.562, 9.673], [0.971, 0.713, 7.953], [4.201, 2.12, 5.958], [4.209, 0.537, 5.596], [8.827, 8.846, 6.049], [6.28, 3.196, 11.09], [8.58, 0.012, 9.314], [0.707, 1.694, 6.67], [6.186, 9.282, 6.028], [2.077, 8.446, 6.791], [9.853, 7.606, 6.359], [4.667, 9.713, 6.417], [3.696, 0.61, 11.476], [4.141, 7.561, 12.347], [8.782, 2.391, 12.246], [6.409, 4.546, 8.898], [0.854, 7.152, 8.988], [7.83, 2.596, 10.978], [7.365, 2.613, 7.663], [9.627, 10.262, 18.938], [4.688, 10.034, 8.005], [3.13, 9.769, 10.613], [10.24, 6.027, 11.679], [0.476, 8.112, 10.244], [2.496, 1.591, 11.866], [10.065, 7.369, 7.985], [2.804, 2.816, 5.385], [7.881, 3.848, 8.581], [4.904, 0.73, 10.294], [6.038, 0.145, 13.611], [1.689, 9.894, 7.396], [1.978, 3.761, 7.662], [0.568, 3.428, 10.972], [5.082, 5.669, 10.804], [3.549, 8.567, 6.116], [7.71, 10.076, 8.052], [2.854, 7.775, 13.324], [0.893, 5.008, 11.13], [2.926, 2.761, 8.531], [8.186, 3.61, 5.366], [1.425, 3.113, 6.277], [5.138, 8.316, 9.96], [7.862, 8.758, 11.803], [6.785, 7.53, 11.755], [5.258, 7.239, 11.198], [7.884, 1.23, 10.087], [3.018, 9.02, 14.303], [0.088, 7.615, 11.761], [9.304, 6.249, 5.623], [7.235, 2.443, 6.041], [7.643, 9.903, 6.442], [7.726, 0.898, 5.75], [8.619, 3.622, 9.96], [2.073, 5.027, 12.274], [0.268, 4.088, 5.706], [0.856, 7.983, 5.808], [8.356, 4.87, 24.581], [9.499, 1.348, 21.07], [1.811, 3.117, 24.205], [6.484, 3.358, 19.95], [8.353, 1.37, 24.577], [0.34, 10.118, 22.82], [9.726, 8.367, 23.106], [4.25, 1.459, 20.857], [6.792, 1.663, 17.34], [0.338, 3.119, 22.818], [3.872, 10.063, 15.731], [7.1, 8.6, 20.536], [4.878, 3.511, 15.496], [3.063, 10.125, 22.622], [1.606, 5.003, 20.542], [1.812, 10.118, 24.207], [1.812, 6.616, 24.201], [7.063, 6.617, 24.209], [1.745, 1.317, 20.51], [2.798, 3.11, 20.458], [4.478, 8.37, 23.104], [2.921, 10.157, 20.389], [3.106, 8.37, 24.573], [8.413, 10.163, 20.528], [5.62, 8.239, 19.286], [4.697, 10.052, 19.21], [7.059, 3.117, 24.206], [2.686, 6.452, 14.308], [8.293, 2.892, 20.516], [0.17, 4.738, 18.993], [0.663, 1.369, 24.633], [6.309, 4.627, 17.455], [3.106, 4.867, 24.572], [9.726, 1.368, 23.106], [0.505, 1.392, 18.652], [5.915, 8.372, 24.634], [5.588, 3.117, 22.816], [1.742, 8.423, 20.63], [1.681, 10.09, 18.663], [4.176, 4.934, 20.926], [5.398, 1.503, 18.957], [3.065, 6.619, 22.618], [4.233, 1.078, 17.222], [5.591, 6.62, 22.819], [4.473, 1.367, 23.106], [0.665, 4.871, 24.631], [8.439, 3.209, 15.601], [8.314, 10.118, 22.622], [7.061, 10.118, 24.206], [9.724, 4.868, 23.106], [8.356, 8.368, 24.579], [5.41, 4.791, 19.225], [0.665, 8.365, 24.632], [2.781, 6.668, 20.484], [8.346, 6.751, 20.545], [9.507, 3.003, 18.957], [0.297, 4.769, 17.061], [4.146, 3.189, 18.875], [4.191, 6.557, 18.721], [8.313, 6.618, 22.623], [0.34, 6.617, 22.812], [5.914, 4.868, 24.63], [7.109, 1.02, 20.012], [9.145, 4.81, 20.893], [4.477, 4.868, 23.102], [5.912, 1.367, 24.632], [3.059, 3.114, 22.619], [3.105, 1.37, 24.582], [1.734, 6.904, 18.559], [8.31, 3.122, 22.622], [9.605, 8.403, 20.918], [5.592, 10.119, 22.813], [0.419, 2.255, 13.817], [4.281, 8.182, 20.915], [4.676, 0.377, 12.788], [4.944, 6.506, 16.054], [6.173, 5.089, 15.667], [8.138, 8.208, 16.297], [0.449, 1.866, 16.75], [7.832, 1.455, 15.818], [0.314, 8.481, 18.994], [9.688, 6.602, 19.113], [6.925, 8.518, 17.741], [3.117, 6.691, 17.003], [3.48, 8.517, 17.051], [3.31, 2.68, 16.229], [3.091, 1.272, 14.997], [6.59, 6.328, 19.744], [7.846, 6.374, 16.09], [7.2, 9.918, 12.738], [0.241, 5.154, 14.252], [2.244, 3.915, 14.903], [9.828, 8.29, 17.095], [0.36, 1.828, 12.04], [0.026, 3.554, 15.521], [5.676, 9.816, 14.973]]}, "structure_after_r2SCAN": {"cell_angstrom": [10.5, 10.5, 30.0], "elements": "O O O Si O O Si Si O O O O O O Si O O Si Si O O O Si O O Si Si Si Si O O O Si Si O O O O O O O O O Si O Si O O O O O O Si Si Si O Si O Si O Si O O Si O Si Si O O O O O O O Hf O O O Hf O O O Hf O O O O Hf Hf Hf O Hf Hf Hf O Hf Hf O Hf O Hf Hf O O O Hf Hf O O O O O Hf O O O Hf O O O Hf Hf O Hf O Hf Hf O O O O O O O O O Hf O O O O O O O O O O O Te Te O Te Zr O O Te O Te O O O O O O O Te Zr O", "tags": "001010111011001110000110000011110101011110001100110011000111111100001100212122211211121222112121112111212212211112122212222121111112221122221212111111111111111111111111", "positions_angstrom": [[1.993, 1.491, 8.961], [4.124, 2.274, 7.564], [1.527, 7.921, 12.651], [9.264, 4.665, 6.039], [8.476, 9.213, 10.3], [5.684, 2.677, 5.532], [4.546, 9.756, 9.591], [2.122, 5.033, 13.747], [6.873, 1.443, 14.136], [8.797, 4.752, 7.594], [2.189, 2.99, 18.661], [1.193, 5.661, 9.615], [2.145, 7.383, 8.024], [10.11, 0.345, 8.716], [5.392, 4.179, 10.124], [9.386, 8.252, 12.447], [3.9, 3.545, 9.68], [0.971, 0.713, 7.953], [4.201, 2.12, 5.958], [4.209, 0.537, 5.596], [8.827, 8.846, 6.049], [6.347, 3.182, 11.099], [8.6, -0.012, 9.306], [0.707, 1.694, 6.67], [6.186, 9.282, 6.028], [2.077, 8.446, 6.791], [9.853, 7.606, 6.359], [4.667, 9.713, 6.417], [3.796, 0.586, 11.439], [4.264, 7.62, 12.318], [8.912, 2.365, 12.207], [6.429, 4.551, 8.918], [0.854, 7.152, 8.988], [7.903, 2.564, 10.976], [7.365, 2.613, 7.663], [10.32, 10.043, 18.67], [4.688, 10.034, 8.005], [3.21, 9.745, 10.603], [10.39, 5.989, 11.73], [0.558, 8.094, 10.273], [2.604, 1.581, 11.816], [10.065, 7.369, 7.985], [2.804, 2.816, 5.385], [7.881, 3.848, 8.581], [4.976, 0.717, 10.249], [6.166, 0.072, 13.513], [1.689, 9.894, 7.396], [1.978, 3.761, 7.662], [0.687, 3.419, 10.959], [5.123, 5.651, 10.822], [3.549, 8.567, 6.116], [7.71, 10.076, 8.052], [2.994, 7.78, 13.323], [1.018, 4.997, 11.093], [2.926, 2.761, 8.531], [8.186, 3.61, 5.366], [1.425, 3.113, 6.277], [5.23, 8.301, 9.926], [7.976, 8.682, 11.737], [6.896, 7.462, 11.683], [5.349, 7.224, 11.164], [7.909, 1.175, 10.124], [3.153, 8.994, 14.342], [0.213, 7.58, 11.789], [9.304, 6.249, 5.623], [7.235, 2.443, 6.041], [7.643, 9.903, 6.442], [7.726, 0.898, 5.75], [8.662, 3.579, 9.93], [2.301, 5.051, 12.118], [0.268, 4.088, 5.706], [0.856, 7.983, 5.808], [9.06, 4.685, 24.312], [10.21, 1.157, 20.786], [2.515, 2.932, 23.936], [7.168, 3.159, 19.661], [9.057, 1.186, 24.307], [1.044, 9.934, 22.55], [10.43, 8.183, 22.837], [4.949, 1.254, 20.601], [7.346, 1.361, 17.07], [1.042, 2.935, 22.548], [4.136, 9.99, 15.74], [7.79, 8.413, 20.27], [5.333, 3.489, 15.17], [3.767, 9.94, 22.352], [2.31, 4.809, 20.352], [2.516, 9.933, 23.938], [2.516, 6.432, 23.931], [7.767, 6.433, 23.939], [2.455, 1.108, 20.241], [3.474, 2.935, 20.215], [5.182, 8.185, 22.834], [3.623, 9.957, 20.093], [3.81, 8.185, 24.304], [9.098, 9.98, 20.253], [6.325, 8.051, 19.004], [5.386, 9.856, 18.896], [7.763, 2.933, 23.936], [2.922, 6.394, 14.234], [8.97, 2.693, 20.248], [0.846, 4.575, 18.78], [1.367, 1.184, 24.364], [6.857, 4.382, 17.151], [3.81, 4.683, 24.302], [10.43, 1.183, 22.836], [1.161, 1.205, 18.432], [6.619, 8.187, 24.364], [6.292, 2.932, 22.546], [2.442, 8.24, 20.318], [2.384, 9.914, 18.337], [4.892, 4.768, 20.686], [6.042, 1.342, 18.698], [3.769, 6.435, 22.348], [4.701, 1.048, 17.07], [6.294, 6.435, 22.549], [5.177, 1.183, 22.836], [1.369, 4.686, 24.362], [8.864, 2.98, 15.424], [9.018, 9.934, 22.353], [7.765, 9.934, 23.936], [10.428, 4.684, 22.837], [9.06, 8.183, 24.31], [6.1, 4.608, 18.97], [1.369, 8.181, 24.362], [3.479, 6.468, 20.226], [9.03, 6.58, 20.282], [10.158, 2.827, 18.699], [0.877, 4.587, 16.861], [4.797, 3.051, 18.666], [4.88, 6.357, 18.472], [9.017, 6.434, 22.354], [1.044, 6.433, 22.542], [6.618, 4.683, 24.361], [7.801, 0.837, 19.74], [9.85, 4.629, 20.623], [5.181, 4.683, 22.832], [6.616, 1.183, 24.362], [3.763, 2.929, 22.349], [3.809, 1.185, 24.312], [2.389, 6.598, 18.331], [9.014, 2.937, 22.352], [10.306, 8.226, 20.656], [6.296, 9.934, 22.543], [0.609, 2.051, 13.692], [4.981, 8.006, 20.641], [4.802, 0.324, 12.716], [5.585, 6.349, 15.766], [6.769, 4.9, 15.38], [8.83, 7.95, 16.03], [1.078, 1.688, 16.549], [8.242, 1.232, 15.465], [0.996, 8.277, 18.703], [10.353, 6.444, 18.853], [7.662, 8.338, 17.491], [3.792, 6.428, 16.771], [4.069, 8.244, 16.868], [3.808, 2.681, 15.999], [3.508, 1.228, 14.876], [7.299, 6.142, 19.449], [8.476, 6.132, 15.953], [7.319, 9.856, 12.637], [0.568, 4.952, 14.133], [2.662, 3.768, 14.627], [10.528, 8.068, 16.804], [0.498, 1.762, 11.896], [0.449, 3.352, 15.375], [5.864, 9.717, 14.866]]}, "run_times": ["melt and quench of 2 cells with the learned potential PET-MAD, 64 runs (168 atoms): 2,189 to 7,628 s each on 4 vCPUs (AMD EPYC, Intel Xeon).", "r²SCAN relaxation, 128 runs (168 atoms): 124 to 956 s each on 16 vCPUs (AMD EPYC, Intel Xeon).", "HSE06 single point, 3 runs (168 atoms): 392 to 545 s each on 16 vCPUs (AMD EPYC)."]}